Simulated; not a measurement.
{"formula": "PdAs2", "space_group": "Pa-3", "property": "pair of antisites", "of": {"defect": "As and Pd on each other's sites", "charge": 0}, "method": {"name": "r²SCAN supercell, relaxed in a fixed cell", "program": "dft", "known_error": "It wasn't checked against measurement; in our tests larger cells changed it by up to 0.52 eV, and may change it by more where the two atoms aren't neighbours or leave their sites."}, "notes": ["Two nearby atoms of unlike elements, from among As and Pd, were exchanged in a supercell of 48 atoms that repeats every 10.4 Å, and all atoms were relaxed in the fixed cell."], "values": {"energy_to_exchange_two_nearby_atoms_eV": 2.43}, "structure": {"cell": {"a": 6.028}, "sites": [["Pd", "4a", 0, 0, 0], ["As", "8c", 0.3841, 0.3841, 0.3841]], "relaxed_in": "r²SCAN", "starting_structure": "a measured one from the Crystallography Open Database"}, "ground_state": {"method": "r²SCAN", "program": "dft", "energy_above_hull_meV_per_atom": 0, "magnetic_order": "none"}, "notes_on_the_results": {"notes": ["The pair is As–Pd (2.52 Å), whose exchange takes 2.43 eV.", "The mean distance to the atoms that were nearest to each site goes from 2.49 to 2.56 Å with Pd on As's site (2 As and 2 Pd, which end at 2.43 to 2.65 Å) and from 2.52 to 2.58 Å with As on Pd's site (1 Pd and 5 As, which end at 2.50 to 2.69 Å).", "A learned potential (PET-OMat) gave DFT its first guess, and found no other low minimum by pushing the atoms around this pair, leaving aside any in which it goes back."]}, "run_times": {"this_property": ["The learned potential PET-OMat, relaxations of a supercell with an antisite pair (48 atoms, 1 defect position): 23 s on 16 vCPUs (Intel Xeon).", "r²SCAN relaxation in a fixed cell, 2 runs (48 atoms, 3×3×3 k-mesh): 65 s (4 steps) and 86 s (5 steps) on 16 vCPUs (AMD EPYC).", "r²SCAN single point, 3 runs (48 atoms): from 2.1 min (3×3×3 k-mesh, spin-polarised) to 5.4 min (6×6×6 k-mesh) on 16 vCPUs (AMD EPYC), summing to 9.7 min.", "r²SCAN single point, 2 runs (12 atoms): 8 s (108 k-points) and 40 s (864 k-points) on 4 vCPUs (AMD EPYC).", "Together these used 3.4 vCPU-hours.", "Its runs, timed or not, include those on the perfect crystal."]}}